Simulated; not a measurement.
{"material": "amorphous Zr₀.₇La₀.₃O₁.₁₃N₀.₄₈ on monolayer MoS₂", "family": "amorphous insulators on monolayer channels", "design": {"channel": "MoS2", "host": "Zr", "guest": "La", "share": 0.3, "nitrogen": 0.3}, "what": "one periodic stack of partly crystallised Zr₀.₇La₀.₃O₁.₁₃N₀.₄₈ and monolayer MoS₂, with two interfaces", "formula": "La12Mo12Zr28H8N20O48S24", "method": "A stack is periodic, with one perfect trigonal prismatic sheet of 12 formula units between the two faces of a film of the insulator. The film was melted and quenched alone by the learned potential PET-MAD, with every mass set to 25 u, and four hydrogens on each face, which extra anions balance (two H₂O in an oxide). Restraints kept it within 21 Å, the anions apart, and each hydrogen on an anion near its face. That potential, with D3's dispersion, laid the sheet on the film and set the stack's height. Then r²SCAN+rVV10 relaxed its atoms for up to about eight steps at Γ, and r²SCAN at one other k-point lined up the sheet and the film's middle by the potentials at their atoms. The insulator's edges are medians over 6 cells of the glass alone, which PET-MAD quenched and r²SCAN relaxed. They are from PBE0 with 1/ε∞ of exact exchange, in one snapshot of PET-MAD's zero-point and 300 K vibrations. The sheet is cut from the 2H crystal, as r²SCAN+rVV10 relaxes that. Its edges are the free sheet's in HSE06, each moved as spin–orbit coupling moves r²SCAN's. The code is our DFT code, but for the crystal, the spin–orbit shifts and the glass's ε∞, which are VASP's.", "check_against_measurements": {"summary": "This method failed its check, against 20 barriers for holes by photoemission on MoS₂ and WS₂ of one or more layers. A change of insulator was 1.31 eV off (root mean square), where 0.5 was allowed and predicting no change gives 1.28. The values were 1.0 eV off, and the worst, one each of TiO₂ and ZnO, 2.5 eV. Three changes of channel on silica were 0.95 eV off, against 0.57. Six conduction edges by internal photoemission were from 0.4 eV too low to 1.4 eV too high. These figures are from before hydrogen was tethered to the anions in the melt. The channel's gap, which the barrier for electrons subtracts, is unchecked, as are the density, the permittivity and the bonds.", "properties": {}}, "caveats": ["The barriers rest on the dipoles of the film's faces, which the potential and the assumed amount of hydrogen set, and the standard errors leave that out. The potential feels no long-range field, and nothing keeps a film unpolarised. So a stack's barriers are for the film's middle, between faces whose own can differ by 2 eV. An insulator that is grown on a sheet may meet it quite differently, and its screening of the sheet's gap isn't included.", "A stack has a gap if r²SCAN gives it over 0.3 eV at its one k-point. The others are averaged in, and the mean is unsound if they are the majority.", "By our own rule, a cell is partly crystallised if its cations' strongest Bragg peak is over half a perfect crystal's. Glassy ones have 0.15 to 0.4 of it, and some lie between.", "The hybrid's gaps of these glasses can miss those of real films by about 2 eV either way. Silica's is 9.9 eV against a measured 8.9 (Afanas'ev and Stesmans, 2000).", "The quick quench leaves defects in some films, such as molecules of water, or silicon with under four anions."], "against_photoemission": "This very pair wasn't compared. In the check's ZrO₂ on monolayer MoS₂, the barrier for holes is 1.51 eV below one group's measured value. In the check's ZrO₂ on multilayer MoS₂, the barrier for holes is 0.23 eV above one group's measured value. Those two groups' measurements conflict by about 1.7 eV, once the calculated change with thickness is allowed for. Nitrogen moves the valence edge, and this design may miss by another amount.", "this_stack": {"electron_barrier_ev": 2.652, "hole_barrier_ev": -0.862, "r2scan_gap_at_one_k_point_ev": 0.671}, "mean_of_all_stacks": {"electron_barrier_ev": 2.581, "hole_barrier_ev": -0.789, "percent_with_a_gap": 93.75}, "partly_crystallised": true, "strongest_bragg_peak_of_the_cations": 0.501, "closest_pair_across_without_hydrogen": {"atoms": "S–N", "angstrom": 3.04}, "hydrogens_on_no_anion": 0, "oxygens_with_two_or_more_hydrogens": 1, "quench_ps": 15.6, "structure_from_learned_potential": {"lattice_angstrom": [[11.0, 0.0, 0.0], [-5.5, 9.526, 0.0], [0.0, 0.0, 25.714]], "sites_fractional": [["Mo", 0.1739, 0.6673, 0.0607], ["S", 0.8395, 0.3334, 0.9999], ["S", 0.8389, 0.3325, 0.1208], ["Mo", 0.3401, 0.0001, 0.0608], ["S", 0.0068, 0.6689, 0.0015], ["S", 0.006, 0.6668, 0.1212], ["Mo", 0.1728, 0.1658, 0.0604], ["S", 0.8415, 0.8354, 0.9999], ["S", 0.839, 0.834, 0.1209], ["Mo", 0.3405, 0.4994, 0.0598], ["S", 0.0066, 0.1664, 0.9999], ["S", 0.0064, 0.1667, 0.1209], ["Mo", 0.5069, 0.8339, 0.0598], ["S", 0.1732, 0.5, 0.0], ["S", 0.1725, 0.4992, 0.1202], ["Mo", 0.5061, 0.332, 0.0599], ["S", 0.1735, 0.9998, 0.0006], ["S", 0.1741, 0.0009, 0.122], ["Mo", 0.6736, 0.6672, 0.0598], ["S", 0.3392, 0.3319, 0.9995], ["S", 0.3398, 0.3313, 0.1196], ["Mo", 0.8397, 0.0004, 0.0604], ["S", 0.5068, 0.6668, 0.9993], ["S", 0.5079, 0.6685, 0.1197], ["Mo", 0.6723, 0.1659, 0.0602], ["S", 0.3393, 0.8335, 0.0], ["S", 0.341, 0.8334, 0.1209], ["Mo", 0.839, 0.4994, 0.0607], ["S", 0.5056, 0.1653, 0.9998], ["S", 0.5072, 0.1672, 0.1208], ["Mo", 0.0071, 0.8353, 0.0613], ["S", 0.6733, 0.4995, 0.9998], ["S", 0.6719, 0.4999, 0.1206], ["Mo", 0.0058, 0.3322, 0.0603], ["S", 0.6735, 0.0004, 0.9997], ["S", 0.6729, 0.0004, 0.1206], ["N", 0.4806, 0.1723, 0.4954], ["Zr", 0.2947, 0.3255, 0.2812], ["O", 0.4868, 0.3455, 0.6826], ["O", 0.2631, 0.482, 0.4269], ["O", 0.19, 0.9431, 0.458], ["Zr", 0.2989, 0.1659, 0.5264], ["Zr", 0.9896, 0.5233, 0.6924], ["O", 0.4298, 0.9347, 0.245], ["O", 0.1086, 0.4486, 0.5555], ["Zr", 0.8538, 0.6545, 0.6037], ["La", 0.4245, 0.4021, 0.412], ["O", 0.8656, 0.7194, 0.5218], ["O", 0.1506, 0.1559, 0.6767], ["O", 0.4545, 0.7172, 0.2906], ["Zr", 0.089, 0.0291, 0.4203], ["O", 0.7889, 0.4743, 0.3211], ["O", 0.1209, 0.0813, 0.5674], ["O", 0.5865, 0.1718, 0.6667], ["O", 0.8869, 0.154, 0.4886], ["Zr", 0.2432, 0.6636, 0.5858], ["O", 0.06, 0.917, 0.3497], ["N", 0.0108, 0.4928, 0.765], ["La", 0.4321, 0.0623, 0.4127], ["N", 0.8666, 0.2615, 0.3891], ["N", 0.3967, 0.8335, 0.6237], ["O", 0.9385, 0.8531, 0.6228], ["O", 0.0607, 0.7958, 0.8148], ["N", 0.7308, 0.9554, 0.3341], ["La", 0.8638, 0.5425, 0.8219], ["O", 0.8179, 0.3057, 0.8479], ["La", 0.2659, 0.0098, 0.2789], ["N", 0.3563, 0.7736, 0.775], ["Zr", 0.5271, 0.2031, 0.7376], ["O", 0.6614, 0.6737, 0.6161], ["La", 0.4994, 0.9864, 0.5468], ["O", 0.6174, 0.1019, 0.7681], ["O", 0.888, 0.2955, 0.6874], ["Zr", 0.2313, 0.6519, 0.3223], ["N", 0.5918, 0.6699, 0.3984], ["O", 0.28, 0.4009, 0.7578], ["N", 0.3108, 0.0696, 0.7499], ["N", 0.3674, 0.8282, 0.3651], ["Zr", 0.9122, 0.3059, 0.5346], ["N", 0.2953, 0.7623, 0.5145], ["N", 0.8863, 0.9294, 0.4454], ["O", 0.8694, 0.4327, 0.4794], ["O", 0.3777, 0.0941, 0.5925], ["O", 0.6787, 0.9717, 0.6887], ["Zr", 0.3034, 0.5872, 0.7351], ["Zr", 0.6099, 0.6824, 0.3217], ["Zr", 0.5494, 0.7863, 0.6397], ["O", 0.1128, 0.7254, 0.2894], ["Zr", 0.5403, 0.2894, 0.615], ["O", 0.2232, 0.2089, 0.459], ["Zr", 0.6536, 0.5505, 0.7157], ["Zr", 0.795, 0.0591, 0.415], ["O", 0.0359, 0.1143, 0.7872], ["O", 0.884, 0.6541, 0.4089], ["Zr", 0.5743, 0.8909, 0.7579], ["O", 0.8098, 0.684, 0.8813], ["O", 0.0489, 0.6707, 0.5884], ["O", 0.6792, 0.9572, 0.5888], ["O", 0.1163, 0.7607, 0.7005], ["Zr", 0.5583, 0.314, 0.3103], ["Zr", 0.2147, 0.8456, 0.7665], ["O", 0.0664, 0.5515, 0.3778], ["N", 0.8026, 0.5377, 0.673], ["O", 0.025, 0.1433, 0.3722], ["N", 0.4172, 0.2397, 0.254], ["N", 0.822, 0.7674, 0.2947], ["O", 0.6326, 0.397, 0.7695], ["Zr", 0.8373, 0.4221, 0.3946], ["N", 0.5117, 0.684, 0.7137], ["N", 0.4895, 0.46, 0.32], ["O", 0.3955, 0.5956, 0.5917], ["O", 0.3439, 0.1851, 0.3572], ["Zr", 0.5408, 0.5601, 0.5547], ["La", 0.8787, 0.9624, 0.5495], ["Zr", 0.7536, 0.1451, 0.6379], ["La", 0.1696, 0.9554, 0.6421], ["O", 0.5982, 0.9865, 0.4436], ["O", 0.7272, 0.9398, 0.8062], ["O", 0.1115, 0.1151, 0.2702], ["Zr", 0.7482, 0.7137, 0.4516], ["O", 0.9348, 0.1897, 0.5954], ["O", 0.0298, 0.5539, 0.8929], ["La", 0.8907, 0.8736, 0.8224], ["Zr", 0.9323, 0.9845, 0.3115], ["O", 0.1827, 0.536, 0.6675], ["N", 0.7158, 0.2482, 0.5699], ["O", 0.6104, 0.7367, 0.5062], ["Zr", 0.9349, 0.6923, 0.3285], ["Zr", 0.5356, 0.9302, 0.3129], ["La", 0.1866, 0.3312, 0.6144], ["Zr", 0.2116, 0.1959, 0.748], ["La", 0.4272, 0.7262, 0.446], ["N", 0.3601, 0.4893, 0.219], ["Zr", 0.0924, 0.3647, 0.3813], ["La", 0.0635, 0.7079, 0.4867], ["O", 0.7811, 0.6851, 0.7677], ["N", 0.3931, 0.3447, 0.5684], ["O", 0.6279, 0.3321, 0.4108], ["La", 0.8861, 0.225, 0.7755], ["Zr", 0.6567, 0.3563, 0.4994], ["O", 0.6723, 0.4675, 0.5703], ["O", 0.5924, 0.4978, 0.4808], ["N", 0.1926, 0.4368, 0.3141], ["O", 0.5392, 0.116, 0.3266], ["H", 0.2839, 0.477, 0.1933], ["H", 0.3937, 0.5828, 0.2382], ["H", 0.4408, 0.4971, 0.1972], ["H", 0.4188, 0.8848, 0.2128], ["H", 0.056, 0.6189, 0.9217], ["H", 0.7862, 0.6698, 0.9177], ["H", 0.9897, 0.4615, 0.9082], ["H", 0.7342, 0.2361, 0.8652]]}, "structure_after_r2scan": {"lattice_angstrom": [[11.0, 0.0, 0.0], [-5.5, 9.526, 0.0], [0.0, 0.0, 25.714]], "sites_fractional": [["Mo", 0.1512, 0.656, 0.0615], ["S", 0.8181, 0.3233, 0.0008], ["S", 0.8177, 0.3223, 0.1223], ["Mo", 0.3181, 0.9898, 0.0614], ["S", 0.9841, 0.6571, 0.0017], ["S", 0.9846, 0.6562, 0.1226], ["Mo", 0.1505, 0.1552, 0.0611], ["S", 0.8187, 0.8241, 0.001], ["S", 0.8174, 0.823, 0.1225], ["Mo", 0.3184, 0.4891, 0.061], ["S", 0.9839, 0.1559, 0.0005], ["S", 0.9845, 0.156, 0.1222], ["Mo", 0.4849, 0.8236, 0.0607], ["S", 0.1516, 0.4891, 0.0008], ["S", 0.1513, 0.4892, 0.1219], ["Mo", 0.4847, 0.3219, 0.0611], ["S", 0.1507, 0.9887, 0.0007], ["S", 0.1518, 0.9899, 0.1226], ["Mo", 0.6518, 0.6565, 0.0612], ["S", 0.3177, 0.3219, 0.0002], ["S", 0.3173, 0.3201, 0.1209], ["Mo", 0.8175, 0.9896, 0.0616], ["S", 0.4852, 0.6563, 0.0002], ["S", 0.4857, 0.6583, 0.121], ["Mo", 0.6509, 0.1562, 0.0613], ["S", 0.3171, 0.8227, 0.0004], ["S", 0.3182, 0.8226, 0.1217], ["Mo", 0.8177, 0.4893, 0.0618], ["S", 0.4844, 0.1556, 0.0004], ["S", 0.4847, 0.1562, 0.1225], ["Mo", 0.9845, 0.8233, 0.0619], ["S", 0.6518, 0.4893, 0.0006], ["S", 0.6503, 0.489, 0.1224], ["Mo", 0.9845, 0.3225, 0.0614], ["S", 0.6518, 0.9904, 0.0003], ["S", 0.6505, 0.9894, 0.1221], ["N", 0.4876, 0.1771, 0.4942], ["Zr", 0.2927, 0.313, 0.2867], ["O", 0.497, 0.3534, 0.6828], ["O", 0.2709, 0.4858, 0.4289], ["O", 0.1947, 0.9413, 0.4543], ["Zr", 0.307, 0.1723, 0.5264], ["Zr", 0.9982, 0.5284, 0.6923], ["O", 0.4383, 0.9337, 0.2421], ["O", 0.114, 0.4542, 0.5546], ["Zr", 0.8635, 0.6603, 0.604], ["La", 0.4347, 0.4066, 0.4119], ["O", 0.874, 0.7249, 0.5215], ["O", 0.1614, 0.1645, 0.6774], ["O", 0.4604, 0.7193, 0.2892], ["Zr", 0.096, 0.0313, 0.4184], ["O", 0.7982, 0.4746, 0.3186], ["O", 0.1281, 0.0887, 0.5666], ["O", 0.597, 0.1796, 0.6668], ["O", 0.893, 0.1554, 0.488], ["Zr", 0.2518, 0.6699, 0.5867], ["O", 0.0667, 0.9178, 0.3475], ["N", 0.0145, 0.498, 0.7654], ["La", 0.4369, 0.0641, 0.4125], ["N", 0.8755, 0.2648, 0.3896], ["N", 0.4056, 0.8389, 0.6247], ["O", 0.9465, 0.859, 0.6228], ["O", 0.0666, 0.803, 0.8144], ["N", 0.738, 0.9604, 0.3332], ["La", 0.8712, 0.5526, 0.8192], ["O", 0.8274, 0.3146, 0.8511], ["La", 0.2773, 0.0097, 0.2797], ["N", 0.3667, 0.7829, 0.7741], ["Zr", 0.5369, 0.2124, 0.7379], ["O", 0.6697, 0.6778, 0.6171], ["La", 0.5069, 0.992, 0.5468], ["O", 0.63, 0.1129, 0.7682], ["O", 0.8984, 0.3019, 0.6869], ["Zr", 0.2384, 0.6518, 0.3233], ["N", 0.5987, 0.6735, 0.3979], ["O", 0.2871, 0.4096, 0.7585], ["N", 0.3192, 0.0768, 0.7499], ["N", 0.3735, 0.8296, 0.3648], ["Zr", 0.9199, 0.3094, 0.5337], ["N", 0.3032, 0.7694, 0.5151], ["N", 0.8928, 0.9321, 0.4432], ["O", 0.8746, 0.4348, 0.4785], ["O", 0.3848, 0.1007, 0.5924], ["O", 0.6887, 0.9783, 0.689], ["Zr", 0.3151, 0.5966, 0.7344], ["Zr", 0.6156, 0.6823, 0.3209], ["Zr", 0.5599, 0.7929, 0.6396], ["O", 0.1225, 0.7268, 0.2882], ["Zr", 0.5493, 0.2953, 0.6153], ["O", 0.233, 0.2097, 0.4573], ["Zr", 0.6602, 0.5595, 0.7153], ["Zr", 0.8006, 0.0613, 0.4148], ["O", 0.0439, 0.1222, 0.7871], ["O", 0.8894, 0.6537, 0.4068], ["Zr", 0.5846, 0.9013, 0.7583], ["O", 0.8348, 0.6985, 0.8862], ["O", 0.0564, 0.6751, 0.5889], ["O", 0.687, 0.9625, 0.5889], ["O", 0.1279, 0.7678, 0.701], ["Zr", 0.5693, 0.3199, 0.3071], ["Zr", 0.2244, 0.8536, 0.7669], ["O", 0.0737, 0.5517, 0.3775], ["N", 0.8136, 0.5471, 0.6741], ["O", 0.0334, 0.1461, 0.37], ["N", 0.4258, 0.2433, 0.2506], ["N", 0.8272, 0.7678, 0.2939], ["O", 0.6386, 0.4055, 0.7706], ["Zr", 0.8404, 0.4225, 0.3932], ["N", 0.5225, 0.6901, 0.714], ["N", 0.5029, 0.4639, 0.3195], ["O", 0.405, 0.6025, 0.5902], ["O", 0.3385, 0.1933, 0.3521], ["Zr", 0.5514, 0.5675, 0.5547], ["La", 0.8858, 0.9657, 0.5488], ["Zr", 0.762, 0.1508, 0.6378], ["La", 0.1771, 0.964, 0.6432], ["O", 0.6033, 0.9904, 0.4425], ["O", 0.7366, 0.9506, 0.8075], ["O", 0.1158, 0.1117, 0.2671], ["Zr", 0.7564, 0.7162, 0.4504], ["O", 0.9414, 0.1952, 0.5948], ["O", 0.0395, 0.5509, 0.8919], ["La", 0.9002, 0.8832, 0.8218], ["Zr", 0.9378, 0.9853, 0.31], ["O", 0.1912, 0.5406, 0.6668], ["N", 0.7216, 0.2528, 0.5693], ["O", 0.6212, 0.7424, 0.5054], ["Zr", 0.9427, 0.6938, 0.3271], ["Zr", 0.5422, 0.9312, 0.3124], ["La", 0.1931, 0.3363, 0.6141], ["Zr", 0.2223, 0.206, 0.7488], ["La", 0.4351, 0.7291, 0.4471], ["N", 0.3614, 0.4791, 0.2222], ["Zr", 0.0989, 0.3658, 0.3836], ["La", 0.0717, 0.7094, 0.4863], ["O", 0.7845, 0.6912, 0.7693], ["N", 0.4023, 0.3513, 0.5673], ["O", 0.6309, 0.3304, 0.4073], ["La", 0.8947, 0.2332, 0.7755], ["Zr", 0.6647, 0.3597, 0.5002], ["O", 0.6812, 0.4735, 0.5708], ["O", 0.6039, 0.5032, 0.4802], ["N", 0.2055, 0.4366, 0.3168], ["O", 0.5328, 0.1132, 0.3238], ["H", 0.2875, 0.4684, 0.196], ["H", 0.3975, 0.5738, 0.2409], ["H", 0.4418, 0.4792, 0.2027], ["H", 0.4141, 0.8569, 0.2186], ["H", 0.0318, 0.5985, 0.9222], ["H", 0.7605, 0.6631, 0.9115], ["H", 0.975, 0.4507, 0.8968], ["H", 0.737, 0.241, 0.8626]]}, "definitions": "The barrier for holes is the channel's valence edge less the insulator's, and that for electrons is the insulator's conduction edge less the channel's. By our own rule, the glass's valence edge passes over one filled level for every 20 anions, which in oxides usually puts it 0.2 to 0.7 eV under the highest, and with nitrogen can put it further. Its conduction edge passes over up to as many empty levels that are spread over fewer than ten atoms.", "run_times": ["r²SCAN and HSE06 on the channel in our DFT code, 2 runs (3 to 12 atoms): 8 to 30 s each on 16 vCPUs (AMD EPYC, Intel Xeon).", "melt, quench and vibrations of the glass with PET-MAD, 6 runs (97 atoms): 1,765 to 2,330 s each on 4 vCPUs (AMD EPYC).", "r²SCAN relaxation of the glass in our DFT code, 6 runs (97 atoms): 179 to 598 s each on 16 vCPUs (AMD EPYC).", "levels of the glass in our DFT code, once with HSE06 and twice with dielectric-dependent PBE0, 6 runs (97 atoms): 242 to 508 s each on 16 vCPUs (AMD EPYC, Intel Xeon).", "melt and quench of the film with PET-MAD, 16 runs (116 atoms): 1,036 to 2,234 s each on 4 vCPUs (AMD EPYC, Intel Xeon).", "relaxation of the sheet on the film with PET-MAD and D3, 16 runs (152 atoms): 264 to 747 s each on 4 vCPUs (AMD EPYC, Intel Xeon).", "r²SCAN+rVV10 relaxation of the stack in our DFT code, 16 runs (152 atoms): 82 to 581 s each on 16 vCPUs (AMD EPYC, Intel Xeon)."]}